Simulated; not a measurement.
{"title": "Selective deposition: a molecule's loss from a full layer of hexyne [3-hexyne] on Cu₂O(100) with 5.6 bridging OH per nm² (a model of copper's native oxide), by H₂O [water]", "notation": "A star marks what is bound to the surface. Where an atom or a bond is called the face's, it may be the layer's.", "scope": "Only a few sorts of loss were searched, and “the by-product” is whatever leaves the layer. No other isomer of what leaves was searched.", "series": [{"series": "Selective deposition: a molecule's loss from a layer of hexyne [3-hexyne] on each surface, by H₂O [water]", "what_changes": "the surface"}, {"series": "Selective deposition: a molecule's loss from a layer of each inhibitor on Cu₂O(100) with 5.6 bridging OH per nm² (a model of copper's native oxide), by H₂O [water]", "what_changes": "the inhibitor"}, {"series": "Selective deposition: a molecule's loss from a layer of hexyne [3-hexyne] on Cu₂O(100) with 5.6 bridging OH per nm² (a model of copper's native oxide), by each co-reactant", "what_changes": "the co-reactant"}], "method": {"slab": "The slab was cut from the bulk crystal, with 4 planes of Cu, and an H on each outer O of both sides, so that every Cu is Cu(I) with two bonds. The whole slab was relaxed, and its lower half then held. Three anneals of 1.5 ps from 550 K in r²SCAN+rVV10 found no lower form. It carries a layer of C₆H₁₁ from hexyne, held by C–O and C–Cu bonds, in place of some of the face's H (hexyne + H* → C₆H₁₁*), with 4 in the cell, or 2.8 per nm². Learned potentials proposed that packing, and it's full by our own criterion. For each sort of loss up to three molecules were tried, from the half that the potential finds better held (or the nearest pairs, for a disulfide), and the easiest is given. A weaker one may go sooner, and the last ones later. For this record DFT relaxed all but the 56 held atoms of the slab's 184 (Cu₆₄C₂₄H₅₆O₄₀), in a periodic cell of 11.96 by 11.96 Å at 90° (1.43 nm²) that is 30 Å high.", "dft": "Plane-wave PAW DFT, with a cutoff of 540 eV (around which the plane waves fade out), the Γ point alone, Gaussian smearing of 0.01 eV and a dipole correction. Each gas is one molecule in a box, at the same cutoff. Structures were converged on r²SCAN+rVV10's own forces, to 0.03 eV/Å unless a doubt says otherwise, by our optimiser, in which a learned potential only chooses the next point. Each energy is then a single point with a search for lower electronic states, magnetic ones included. The values in HSE06-D3(BJ), optB88-vdW and rev-vdW-DF2 are such single points on r²SCAN+rVV10's structures, and not those methods' own minima or saddles. ωB97M-V was run only where r²SCAN+rVV10 gives the slab a gap of over 1.2 eV in all the states concerned.", "search_for_poses": "The bound state is the lowest unreacted one that the searches for reactions met, so only places near the reacting sites were tried.", "search_for_reactions": "The sorts of reaction were chosen by rule, from the molecule's groups and the face's sites. Each was searched with the potential PET-MAD (PET-MAD-S 1.6, learned from r²SCAN without spin), with D3(BJ) added, from many docked starts at a few sites of each kind, by climbing from half-made bonds and by driving them. DFT followed the likeliest paths of the likeliest sorts, going by their tops and by how firmly their products are held. A product is its own path's, and a lower one may lie at another site. A saddle has a negative curvature in DFT, and was followed down on both sides. No barrier was searched for between the gas, the bound state and a path's own start. A lower path, or another reaction altogether, may exist.", "warnings": "The optimiser's points go through the program's interface for dynamics, which can warn of a trajectory's energy whenever the search jumps to an unrelated structure. A real change of electronic state at a given structure shows against its single point, and is then listed as a doubt.", "states": "All of these are r²SCAN+rVV10's, unless a key names another method. An atom's number is its place in the cell, and a bonded neighbour is any atom within about 1.3 times the sum of the covalent radii, which at a saddle can be a mere contact. Energies count from the surface before the step, with any arriving gas far away. An imaginary wavenumber is from DFT's curvature along a direction that the optimiser's model gave, so its size is a lower limit. A slab's gap and edges are those of the whole thin slab at its k-points, surface states and underside included, so they aren't the material's own. Where a molecule has no bound empty level, its LUMO is a state of its box. The dipole is the whole cell's, and is positive where its positive end is on top. Lists of vibrations hold the other atoms still, and so can give a smaller imaginary one. Positions are those of the molecule and the atoms that hold it, with the vacuum along +z."}, "known_errors": ["This method's transition states missed our check against measurements: r²SCAN+rVV10 put 18 of 19, mostly of small molecules on silicon and metals, lower against the gas than experiments do, and was off by 0.38 eV on average (76% of their mean size, or 3.7 decades in a rate at 250 °C), and rev-vdW-DF2 by 0.30 eV (59%). A second check judged r²SCAN+rVV10's mean errors by pass marks that we fixed beforehand. Its measurements are mostly of small molecules, and its desorptions mostly of weakly bound ones, near 200 K. The 55 free-energy barriers to desorption from metals were 22% off, mostly too high, which passes, but is no better than guessing one value for all (rev-vdW-DF2 was 30% off, mostly too low, and misses). Without Au and Ag r²SCAN+rVV10's error is 32%, which would miss. The 31 on bare oxides and graphite were 18% off, which passes (rev-vdW-DF2 was 29% off, and misses). The 20 prefactors of desorption were 1.5 decades off, mostly too high, which only just passes, but is no better than guessing one value for all. The 16 free-energy barriers to a first reaction on metals were 26% off, mostly too low, which misses (rev-vdW-DF2 was 26% off, mostly too low, and misses). The 14 free-energy barriers to a layer's decomposition on metals were 51% off, mostly too high, which misses, and is no better than guessing one value for all (rev-vdW-DF2 was 50% off, and misses). The worst was four times too high, in a perfect layer that left its fragments no free site, and 3 more layers gave no value. The 10 chances that a precursor reacts at a collision were 4.2 decades off, too high in 8, which misses, and is no better than guessing one value for all (rev-vdW-DF2 was 4.0 decades off, too high in 8, and misses). About half of those references are our estimates from the dose that saturates a face, whereas the calculation is for its best site. The 12 chances that H₂ or CH₄ reacts at a collision with a metal were 1.6 decades off, too high in 12, which passes (rev-vdW-DF2 was 1.0 decades off, too high in 10, and passes). The 43 full layers' densities were 27% off, which misses. On metals the outcome was right for 42 of 43 molecules that react on heating, and 18 of 27 that leave whole, which misses. Another 5 of its slowest cases hadn't ended. No rate was checked for a precursor of Mo, Ru or Hf, on a native oxide, or for any precursor on a layer.", "Outside the rates, energies are electronic ones, extrapolated to no smearing, with no zero-point, thermal or entropy terms and no spin–orbit coupling. They hold for this slab and coverage, and the slab's size wasn't varied for this case.", "The layer is one small, perfect patch, and its neighbours' rearranging adds noise to every energy. A molecule beside a gap, a step or an earlier loss may go much sooner. One that has made further bonds to the face or to its neighbours, which this layer leaves out, may go much later.", "These are calculated steps on ideal slabs, and no forecast of whether or where a film grows, even where the methods agree. A rule that we built on such steps called 22 of 50 published cases of selective deposition rightly (44%), where always saying “no selectivity” gets 25."], "doubts": ["A real native oxide is disordered, can have Cu(II) at its top, and has the metal beneath it. This slab has none of those, and no Cu that lacks a bond.", "The C₆H₁₂O that leaves is the enol. The ketone wasn't searched, and may leave sooner."], "binding": {"value": {"quantity": "adsorption energy, which is negative where it binds. With its sign turned it's the barrier to desorption, if none lies in the way of adsorption", "eV": {"r²SCAN+rVV10": -0.58, "HSE06-D3(BJ)": -0.49, "optB88-vdW": -0.53, "rev-vdW-DF2": -0.48}, "agreement": "The slab's 4 methods with dispersion agree on the sign, and span 0.10 eV, or 17% of r²SCAN+rVV10's value."}, "held_by": "1 hydrogen bond between its O and the face's H and 1 hydrogen bond between its H and the face's O", "shortest_distances_Å": {"its O to the face's H": 1.76, "its H to the face's O": 1.77}, "states": {"the surface alone": {"bonded_neighbours_Å": {"O99": "C155 1.30, Cu83 1.86", "H116": "O104 0.97"}, "bader_charges_e": {"O99": -1.21, "H116": 0.57}, "gap_eV": {"r²SCAN+rVV10": 1.12, "HSE06-D3(BJ)": 2.34}, "band_edges_from_the_vacuum_eV": {"r²SCAN+rVV10": {"highest_filled": -3.78, "lowest_empty": -2.66}, "HSE06-D3(BJ)": {"highest_filled": -4.55, "lowest_empty": -2.21}}, "dipole_e_Å": 0.29}, "the free molecule": {"bonded_neighbours_Å": {"O185": "H186 0.96, H187 0.96", "H186": "O185 0.96"}, "bader_charges_e": {"O185": -1.13, "H186": 0.57}, "homo_lumo_gap_eV": {"r²SCAN+rVV10": 7.22, "HSE06-D3(BJ)": 7.97}}, "the bound molecule": {"bonded_neighbours_Å": {"O99": "C155 1.32, Cu83 1.88", "H116": "O104 0.98", "O185": "H187 0.96, H186 0.98", "H186": "O185 0.98"}, "bader_charges_e": {"O99": -1.22, "H116": 0.63, "O185": -1.2, "H186": 0.63, "sum over the atoms from the gas": 0.0}, "gap_eV": {"r²SCAN+rVV10": 1.12, "HSE06-D3(BJ)": 2.33}, "dipole_e_Å": 0.32}}, "vibrations": {"method": "r²SCAN+rVV10, harmonic, with imaginary wavenumbers written as negative", "moving_atoms": "H3O2", "zero_point_energy_less_the_reactants_eV": 0.1, "wavenumbers_per_cm": [3835, 3381, 3287, 1654, 1032, 869, 834, 714, 548, 421, 314, 272, 208, 161, 94]}, "positions_Å": "Cu83 2.25 1.54 14.15; O99 1.82 0.37 15.57; O104 -0.73 2.95 14.80; H116 -0.38 2.79 15.70; C155 2.84 -0.31 16.05; O185 0.05 1.80 17.10; H186 0.68 1.22 16.62; H187 0.59 2.27 17.74"}, "reactions": [{"sort": "the group's replacement by the co-reactant", "equation": "C₆H₁₁O* + H₂O → C₆H₁₂O + OH*", "reacting_bonds": {"where_the_path's_search_began": "at a Cu atom bonded to two O, for the first molecule that was tried", "bonds_to_form": ["H186–O99", "O185–Cu83"], "bonds_to_break": ["O185–H186"], "bonds_free_to_break_or_stay": ["C154–Cu91", "C155–Cu91", "O99–Cu83"]}, "outcome": "One saddle was found on the path.", "reference": "Its energies count from another form of the surface, 0.02 eV below the prepared one in r²SCAN+rVV10, unlike the binding's. A barrier from the bound molecule, and the rates, take each state from its own form of the surface, and the plain difference of the two states' energies is 0.02 eV smaller.", "values": [{"quantity": "barrier, from the bound molecule to the highest saddle", "eV": {"r²SCAN+rVV10": 0.85, "HSE06-D3(BJ)": 0.91, "optB88-vdW": 0.91, "rev-vdW-DF2": 0.89}, "agreement": "The slab's 4 methods with dispersion span 0.06 eV, or 7% of r²SCAN+rVV10's value."}, {"quantity": "energy of the highest saddle, from the reactants apart", "eV": {"r²SCAN+rVV10": 0.27, "HSE06-D3(BJ)": 0.43, "optB88-vdW": 0.38, "rev-vdW-DF2": 0.41}, "agreement": "The slab's 4 methods with dispersion agree on the sign, and span 0.16 eV, or 59% of r²SCAN+rVV10's value."}, {"quantity": "reaction energy with all the products on the surface, from the reactants apart", "eV": {"r²SCAN+rVV10": 0.11, "HSE06-D3(BJ)": 0.3, "optB88-vdW": 0.2, "rev-vdW-DF2": 0.22}, "agreement": "The slab's 4 methods with dispersion agree on the sign, and span 0.19 eV, or 173% of r²SCAN+rVV10's value."}, {"quantity": "reaction energy with the by-product in the gas, from the reactants apart", "eV": {"r²SCAN+rVV10": 0.49, "HSE06-D3(BJ)": 0.36, "optB88-vdW": 0.5, "rev-vdW-DF2": 0.29}, "agreement": "The slab's 4 methods with dispersion agree on the sign, and span 0.21 eV, or 43% of r²SCAN+rVV10's value."}, {"quantity": "desorption energy of the by-product, which includes the surface's relaxation afterwards, with no barrier searched for", "eV": {"r²SCAN+rVV10": 0.37, "HSE06-D3(BJ)": 0.06, "optB88-vdW": 0.3, "rev-vdW-DF2": 0.08}, "agreement": "The slab's 4 methods with dispersion agree on the sign, and span 0.31 eV, or 84% of r²SCAN+rVV10's value."}], "states": [{"state": "the path's start", "is": "a minimum", "energy_eV": -0.58, "lengths_Å": {"H186–O99": 1.76, "O185–Cu83": 3.69, "O185–H186": 0.98, "C154–Cu91": 1.99, "C155–Cu91": 2.24, "O99–Cu83": 1.88}, "bonded_neighbours_Å": {"Cu83": "O76 1.85, O99 1.88, Cu96 2.62, Cu64 2.73", "Cu91": "O74 1.89, C154 1.99, C155 2.24, Cu82 2.58", "O99": "C155 1.32, Cu83 1.88", "C154": "H151 1.10, C155 1.41, C153 1.52, Cu91 1.99", "C155": "O99 1.32, C154 1.41, C156 1.50, Cu91 2.24", "O185": "H187 0.96, H186 0.98", "H186": "O185 0.98"}, "bader_charges_e": {"Cu83": 0.61, "Cu91": 0.54, "O99": -1.22, "C154": -0.17, "C155": 0.63, "O185": -1.2, "H186": 0.63, "sum over the atoms from the gas": 0.0}, "gap_eV": {"r²SCAN+rVV10": 1.12, "HSE06-D3(BJ)": 2.34}, "dipole_e_Å": 0.29}, {"state": "the saddle", "is": "a saddle", "energy_eV": 0.27, "lengths_Å": {"H186–O99": 1.53, "O185–Cu83": 2.04, "O185–H186": 1.02, "C154–Cu91": 1.98, "C155–Cu91": 2.24, "O99–Cu83": 2.44}, "angles_deg": {"O185–H186–O99": 149, "Cu83–O99–H186": 61, "H186–O185–Cu83": 84, "O99–Cu83–O185": 66}, "imaginary_wavenumber_per_cm": 55, "bonded_neighbours_Å": {"Cu83": "O76 1.88, O185 2.04, Cu89 2.53, Cu96 2.58, Cu64 2.71", "Cu91": "O74 1.88, C154 1.98, C155 2.24, Cu82 2.61", "O99": "C155 1.30", "C154": "H151 1.10, C155 1.41, C153 1.52, Cu91 1.98", "C155": "O99 1.30, C154 1.41, C156 1.51, Cu91 2.24", "O185": "H187 0.96, H186 1.02, Cu83 2.04", "H186": "O185 1.02"}, "bader_charges_e": {"Cu83": 0.61, "Cu91": 0.53, "O99": -1.26, "C154": -0.18, "C155": 0.69, "O185": -1.23, "H186": 0.65}, "gap_eV": {"r²SCAN+rVV10": 1.13, "HSE06-D3(BJ)": 2.36}, "dipole_e_Å": 0.4, "other_bonds_since_the_reactants": "Cu83–Cu89 formed"}, {"state": "the path's end", "is": "a minimum", "energy_eV": 0.11, "lengths_Å": {"H186–O99": 1.05, "O185–Cu83": 1.85, "O185–H186": 1.41, "C154–Cu91": 2.0, "C155–Cu91": 2.12, "O99–Cu83": 3.21}, "bonded_neighbours_Å": {"Cu83": "O76 1.83, O185 1.85, Cu89 2.50, Cu64 2.71, Cu96 2.78", "Cu91": "O74 1.88, C154 2.00, C155 2.12, Cu82 2.60", "O99": "H186 1.05, C155 1.34", "C154": "H151 1.10, C155 1.40, C153 1.51, Cu91 2.00", "C155": "O99 1.34, C154 1.40, C156 1.50, Cu91 2.12", "O185": "H187 0.96, Cu83 1.85", "H186": "O99 1.05"}, "bader_charges_e": {"Cu83": 0.58, "Cu91": 0.56, "O99": -1.25, "C154": -0.15, "C155": 0.55, "O185": -1.21, "H186": 0.65}, "gap_eV": {"r²SCAN+rVV10": 1.14, "HSE06-D3(BJ)": 2.37}, "dipole_e_Å": 0.28, "other_bonds_since_the_reactants": "Cu83–Cu89 formed"}, {"state": "the surface after the step", "is": "a minimum", "lengths_Å": {"O185–Cu83": 1.85}, "bonded_neighbours_Å": {"Cu83": "O76 1.83, O185 1.85, Cu91 2.79", "Cu91": "O74 1.84, O185 1.86, Cu83 2.79, Cu86 2.81", "O185": "H187 0.97, Cu83 1.85, Cu91 1.86"}, "bader_charges_e": {"Cu83": 0.59, "Cu91": 0.6, "O185": -1.16}, "gap_eV": {"r²SCAN+rVV10": 1.14, "HSE06-D3(BJ)": 2.37}, "band_edges_from_the_vacuum_eV": {"r²SCAN+rVV10": {"highest_filled": -3.89, "lowest_empty": -2.76}, "HSE06-D3(BJ)": {"highest_filled": -4.68, "lowest_empty": -2.31}}, "dipole_e_Å": 0.21, "other_bonds_since_the_reactants": "Cu86–Cu91 and Cu91–O185 formed"}, {"state": "the leaving gas", "is": "a molecule of C₆H₁₂O", "lengths_Å": {"H186–O99": 0.96}, "bonded_neighbours_Å": {"O99": "H186 0.96, C155 1.37", "C154": "H151 1.08, C155 1.34, C153 1.50", "C155": "C154 1.34, C156 1.49, O99 1.37", "H186": "O99 0.96"}, "bader_charges_e": {"O99": -1.15, "C154": -0.02, "C155": 0.47, "H186": 0.57}, "homo_lumo_gap_eV": {"r²SCAN+rVV10": 5.02, "HSE06-D3(BJ)": 5.31}}], "vibrations_at_its_top": {"method": "r²SCAN+rVV10, harmonic, with imaginary wavenumbers written as negative", "moving_atoms": "C6H14CuO2", "zero_point_energy_less_the_reactants_eV": 0.08, "wavenumbers_per_cm": [3773, 3520, 3114, 3097, 3088, 3086, 3077, 3044, 3036, 3019, 3005, 2980, 2973, 2723, 1578, 1498, 1491, 1488, 1482, 1475, 1473, 1450, 1385, 1375, 1343, 1327, 1325, 1288, 1268, 1242, 1125, 1086, 1069, 1062, 1023, 983, 924, 916, 881, 841, 804, 796, 792, 749, 656, 606, 536, 523, 515, 499, 363, 348, 335, 303, 244, 230, 223, 205, 168, 162, 148, 141, 105, 94, 90, 86, 77, 64, -61]}, "positions_Å": {"the saddle": "Cu64 1.53 2.95 11.94; O74 2.97 -2.82 13.04; O76 2.96 2.86 13.10; Cu82 6.04 -1.51 13.69; Cu83 1.89 2.48 14.59; Cu89 3.17 4.54 13.86; Cu91 3.47 -1.38 14.14; Cu96 -0.42 1.59 13.85; O99 1.55 0.25 15.53; H151 3.92 0.94 14.89; C152 5.28 0.82 17.45; C153 5.17 -0.20 16.32; C154 3.91 0.01 15.48; C155 2.63 -0.34 15.95; C156 2.42 -1.32 17.08; C157 1.79 -0.62 18.29; H158 5.23 1.84 17.05; H159 6.22 0.71 17.99; H160 4.47 0.70 18.17; H161 5.21 -1.22 16.71; H162 6.05 -0.09 15.68; H163 1.74 -2.11 16.73; H164 3.36 -1.80 17.36; H165 2.45 0.15 18.69; H166 1.58 -1.34 19.08; H167 0.84 -0.16 18.00; O185 1.24 2.48 16.52; H186 1.30 1.46 16.42; H187 1.89 2.77 17.17", "the surface after the step": "O74 3.00 -2.94 12.85; O76 2.99 2.96 12.96; Cu83 3.02 1.40 13.91; Cu86 0.21 -1.52 13.77; Cu91 3.01 -1.39 13.85; O185 2.98 -0.01 15.10; H187 3.80 -0.03 15.61"}}, {"sort": "the group's removal with the co-reactant", "equation": "C₆H₁₁* + H₂O → C₆H₁₂O + H*", "reacting_bonds": {"where_the_path's_search_began": "with its proton passed on by an OH bonded to two Cu, for the first molecule that was tried", "bonds_to_form": ["C155–O185", "H186–O104", "H116–O99"], "bonds_to_break": ["O185–H186", "C155–O99", "O104–H116"], "bonds_free_to_break_or_stay": ["C154–Cu91", "C155–Cu91"]}, "outcome": "Three saddles were found on the path. The product has a lower form, which a learned potential found and DFT relaxed, and the way to it wasn't calculated.", "doubts": ["Some of these results are doubtful; see the notes after them."], "values": [{"quantity": "barrier, from the bound molecule to the highest saddle", "eV": {"r²SCAN+rVV10": 2.05, "HSE06-D3(BJ)": 2.38, "optB88-vdW": 2.11, "rev-vdW-DF2": 2.01}, "agreement": "The slab's 4 methods with dispersion span 0.37 eV, or 18% of r²SCAN+rVV10's value."}, {"quantity": "energy of the highest saddle, from the reactants apart", "eV": {"r²SCAN+rVV10": 1.47, "HSE06-D3(BJ)": 1.89, "optB88-vdW": 1.58, "rev-vdW-DF2": 1.53}, "agreement": "The slab's 4 methods with dispersion agree on the sign, and span 0.42 eV, or 29% of r²SCAN+rVV10's value."}, {"quantity": "reaction energy with all the products on the surface, from the reactants apart", "eV": {"r²SCAN+rVV10": -0.55, "HSE06-D3(BJ)": -0.37, "optB88-vdW": -0.62, "rev-vdW-DF2": -0.59}, "agreement": "The slab's 4 methods with dispersion agree on the sign, and span 0.25 eV, or 45% of r²SCAN+rVV10's value."}, {"quantity": "reaction energy with the by-product in the gas, from the reactants apart", "eV": {"r²SCAN+rVV10": 1.46, "HSE06-D3(BJ)": 1.58, "optB88-vdW": 1.58, "rev-vdW-DF2": 1.32}, "agreement": "The slab's 4 methods with dispersion agree on the sign, and span 0.26 eV, or 18% of r²SCAN+rVV10's value."}, {"quantity": "the same, with the product in its settled form", "eV": {"r²SCAN+rVV10": 0.56, "HSE06-D3(BJ)": 0.4, "optB88-vdW": 0.59, "rev-vdW-DF2": 0.37}, "agreement": "The slab's 4 methods with dispersion agree on the sign, and span 0.22 eV, or 39% of r²SCAN+rVV10's value."}, {"quantity": "desorption energy of the by-product, which includes the surface's relaxation afterwards, with no barrier searched for", "eV": {"r²SCAN+rVV10": 2.01, "HSE06-D3(BJ)": 1.95, "optB88-vdW": 2.2, "rev-vdW-DF2": 1.91}, "agreement": "The slab's 4 methods with dispersion agree on the sign, and span 0.29 eV, or 14% of r²SCAN+rVV10's value."}], "notes": ["Where two minima follow each other on the path, the saddle between them wasn't located. They can differ in conformation or in bonding."], "states": [{"state": "saddle 1", "is": "a saddle", "energy_eV": 1.47, "lengths_Å": {"C155–O185": 1.73, "H186–O104": 1.21, "H116–O99": 2.3, "O185–H186": 1.21, "C155–O99": 1.3, "O104–H116": 0.97, "C154–Cu91": 2.04, "C155–Cu91": 3.08}, "angles_deg": {"H186–O185–C155": 101, "O99–C155–O185": 106, "Cu91–C155–O185": 124, "O185–H186–O104": 176, "H116–O104–H186": 103, "C155–O99–H116": 110, "O104–H116–O99": 109}, "imaginary_wavenumber_per_cm": 552, "bonded_neighbours_Å": {"Cu91": "O74 1.91, C154 2.04, Cu83 2.31, Cu67 2.69, Cu86 2.76, Cu59 2.78", "O99": "C155 1.30, Cu96 2.03", "O104": "H116 0.97, H186 1.21, Cu88 1.87", "H116": "O104 0.97", "C154": "H151 1.11, C155 1.56, C153 1.56, Cu91 2.04, Cu83 2.12", "C155": "O99 1.30, O185 1.73, C156 1.53, C154 1.56", "O185": "H187 0.97, H186 1.21, C155 1.73", "H186": "O104 1.21, O185 1.21"}, "bader_charges_e": {"Cu91": 0.48, "O99": -1.27, "O104": -1.18, "H116": 0.58, "C154": -0.29, "C155": 0.99, "O185": -1.08, "H186": 0.64}, "gap_eV": {"r²SCAN+rVV10": 1.03, "HSE06-D3(BJ)": 2.19}, "dipole_e_Å": 0.08, "other_bonds_since_the_reactants": "Cu59–Cu83, Cu64–Cu96, Cu67–Cu91, Cu83–Cu91, Cu83–C154, Cu86–Cu91 and Cu96–O99 formed, and Cu82–Cu91, Cu83–O99 and Cu96–O104 parted"}, {"state": "the path's end", "is": "a minimum", "energy_eV": -0.55, "lengths_Å": {"C155–O185": 1.35, "H186–O104": 0.97, "H116–O99": 0.99, "O185–H186": 4.27, "C155–O99": 3.53, "O104–H116": 5.38, "C154–Cu91": 1.99, "C155–Cu91": 2.11}, "bonded_neighbours_Å": {"Cu91": "O99 1.87, C154 1.99, C155 2.11, Cu82 2.54, Cu92 2.77", "O99": "H116 0.99, Cu83 1.84, Cu91 1.87", "O104": "H186 0.97, Cu96 1.85, Cu88 1.86", "H116": "O99 0.99", "C154": "H151 1.09, C155 1.40, C153 1.51, Cu91 1.99", "C155": "O185 1.35, C154 1.40, C156 1.50, Cu91 2.11", "O185": "H187 1.00, C155 1.35", "H186": "O104 0.97"}, "bader_charges_e": {"Cu91": 0.57, "O99": -1.21, "O104": -1.16, "H116": 0.63, "C154": -0.13, "C155": 0.52, "O185": -1.21, "H186": 0.57}, "gap_eV": {"r²SCAN+rVV10": 1.13, "HSE06-D3(BJ)": 2.36}, "dipole_e_Å": 0.36, "other_bonds_since_the_reactants": "Cu59–Cu83, Cu91–Cu92 and Cu91–O99 formed, and O74–Cu91 parted"}, {"state": "the surface after the step", "is": "a minimum", "lengths_Å": {"H186–O104": 0.97, "H116–O99": 0.97, "O104–H116": 4.46}, "bonded_neighbours_Å": {"Cu91": "O99 1.86, O79 1.93, Cu83 2.44, Cu82 2.48, Cu59 2.48, Cu92 2.69", "O99": "H116 0.97, Cu91 1.86, Cu83 1.87", "O104": "H186 0.97, Cu96 1.85, Cu88 1.86", "H116": "O99 0.97", "H186": "O104 0.97"}, "bader_charges_e": {"Cu91": 0.57, "O99": -1.14, "O104": -1.16, "H116": 0.57, "H186": 0.57}, "gap_eV": {"r²SCAN+rVV10": 1.11, "HSE06-D3(BJ)": 2.33}, "band_edges_from_the_vacuum_eV": {"r²SCAN+rVV10": {"highest_filled": -4.03, "lowest_empty": -2.91}, "HSE06-D3(BJ)": {"highest_filled": -4.81, "lowest_empty": -2.48}}, "dipole_e_Å": 0.11, "other_bonds_since_the_reactants": "O79–Cu91, Cu83–Cu91, Cu91–Cu92 and Cu91–O99 formed, and O74–Cu91 parted"}, {"state": "the settled product", "bonded_neighbours_Å": {"Cu91": "O74 1.84, O99 1.85, Cu83 2.79", "O99": "H116 0.97, Cu83 1.84, Cu91 1.85", "O104": "H186 0.97, Cu96 1.85, Cu88 1.86", "H116": "O99 0.97", "H186": "O104 0.97"}, "bader_charges_e": {"Cu91": 0.6, "O99": -1.16, "O104": -1.16, "H116": 0.57, "H186": 0.57}, "gap_eV": {"r²SCAN+rVV10": 1.14, "HSE06-D3(BJ)": 2.38}, "dipole_e_Å": 0.21}], "notes_on_the_results": {"doubts": ["The path's start lies 0.64 eV above the adsorbed complex. No path up to it was converged, so a higher saddle may lie there."]}}], "rates": {"about": "Rates are by transition-state theory, from each named method's energies on r²SCAN+rVV10's structures, with a value for each temperature. The spread is the range of the methods' logarithms. rev-vdW-DF2 and optB88-vdW are close kin, so their agreement shows little. Gases are ideal, with their translation, rigid rotation, symmetry number and spin. Calculated vibrations are r²SCAN+rVV10's harmonic ones, of the whole molecule and of the surface's light atoms that it engages. A small imaginary one counts as real, and any under 50 cm⁻¹ is raised to that. Estimated vibrations come from a rule of ours, which turns a gas's rigid motions into soft vibrations and is fitted to calculated ones, so their prefactors are only typical ones. On 919 calculated states, most of them outside that fit, it misses the free energy's thermal part by 12% on average (about 13-fold in a rate at 280 °C), and by far more with bulky ligands, so it's shifted to match a like calculated state where there is one. Every site is taken to cover 0.2 nm², to match the calculated one, to ignore its neighbours and to trap each molecule that strikes it while it's empty. Desorption follows from that by detailed balance. “At once” marks a constant over kT/h, about 10¹³ s⁻¹, where this theory fails and no spread is given. A reaction's rate is how fast an unreacted site is converted for good, if that were its only reaction. A layer's group that leaves as a molecule counts as lost only once it's in the gas. The rate includes the wait for a molecule, so it can't exceed the collisions, and methods that all reach that limit may still differ on the barrier. Tunnelling, other conformers and a weakly bound molecule's free gliding are left out, so the spread isn't the whole error. These are single steps on an ideal face, and not rates of growth.", "celsius": [150, 250, 350, 450], "gas_pressure_Pa": 10, "log10_collisions_with_a_site_per_second": [4.8, 4.7, 4.7, 4.7], "the_whole_molecule": {"vibrations": "calculated", "entropy_of_adsorption_J_per_mol_K_at_250_C_and_1_bar": -142, "desorption": {"log10_prefactor_per_second_at_250_C": 16.0, "arrhenius_activation_energy_eV_at_250_C": {"r²SCAN+rVV10": 0.48, "rev-vdW-DF2": 0.38, "optB88-vdW": 0.43, "HSE06-D3(BJ)": 0.39}, "log10_rate_constant_per_second": {"r²SCAN+rVV10": [10.3, 11.4, 12.1, 12.6], "rev-vdW-DF2": [11.4, 12.3, 12.9, "at once"], "optB88-vdW": [10.9, 11.8, 12.5, 12.9], "HSE06-D3(BJ)": [11.3, 12.2, 12.8, "at once"], "spread": [1.1, 0.9, 0.8, null]}}, "log10_share_of_sites_taken_if_it_did_not_react": {"r²SCAN+rVV10": [-5.5, -6.6, -7.4, -7.9], "rev-vdW-DF2": [-6.6, -7.6, -8.2, -8.6], "optB88-vdW": [-6.1, -7.1, -7.8, -8.3], "HSE06-D3(BJ)": [-6.6, -7.5, -8.1, -8.6], "spread": [1.1, 1.0, 0.8, 0.7]}}, "reactions": [{"equation": "C₆H₁₁O* + H₂O → C₆H₁₂O + OH*", "vibrations": "calculated", "over_its_transition_state_from_the_bound_molecule": {"log10_prefactor_per_second_at_250_C": 12.0, "arrhenius_activation_energy_eV_at_250_C": {"r²SCAN+rVV10": 0.82, "rev-vdW-DF2": 0.86, "optB88-vdW": 0.89, "HSE06-D3(BJ)": 0.89}, "log10_rate_constant_per_second": {"r²SCAN+rVV10": [2.2, 4.1, 5.4, 6.3], "rev-vdW-DF2": [1.7, 3.7, 5.0, 6.0], "optB88-vdW": [1.5, 3.5, 4.8, 5.8], "HSE06-D3(BJ)": [1.4, 3.5, 4.8, 5.8], "spread": [0.8, 0.6, 0.6, 0.5]}}, "log10_reverse_rate_constant_per_second": {"r²SCAN+rVV10": [11.0, 11.4, 11.7, 11.9], "rev-vdW-DF2": [10.6, 11.0, 11.4, 11.6], "optB88-vdW": [10.7, 11.2, 11.5, 11.7], "HSE06-D3(BJ)": [11.4, 11.7, 11.9, 12.1], "spread": [0.8, 0.7, 0.5, 0.5]}, "desorption_of_its_by_product": "at once", "log10_chance_that_a_colliding_molecule_reacts_before_it_leaves": {"r²SCAN+rVV10": [-8.0, -7.3, -6.7, -6.3], "rev-vdW-DF2": [-9.7, -8.6, -7.8, -7.3], "optB88-vdW": [-9.4, -8.4, -7.7, -7.1], "HSE06-D3(BJ)": [-9.9, -8.8, -8.0, -7.4], "spread": [1.9, 1.5, 1.3, 1.1]}, "log10_rate_per_site_per_second_if_it_were_the_only_reaction": {"r²SCAN+rVV10": [-3.3, -2.5, -2.0, -1.7], "rev-vdW-DF2": [-4.9, -3.9, -3.1, -2.6], "optB88-vdW": [-4.6, -3.6, -3.0, -2.5], "HSE06-D3(BJ)": [-5.1, -4.0, -3.3, -2.7], "spread": [1.8, 1.5, 1.3, 1.0]}}, {"equation": "C₆H₁₁* + H₂O → C₆H₁₂O + H*", "vibrations": "calculated and estimated", "over_its_transition_state_from_the_bound_molecule": {"log10_prefactor_per_second_at_250_C": 12.0, "log10_rate_constant_per_second": {"r²SCAN+rVV10": [-11.5, -7.0, -3.9, -1.7], "rev-vdW-DF2": [-11.0, -6.6, -3.6, -1.4], "optB88-vdW": [-12.1, -7.5, -4.4, -2.1], "HSE06-D3(BJ)": [-15.4, -10.1, -6.6, -4.0], "spread": [4.4, 3.5, 3.0, 2.6]}}, "log10_rate_per_site_per_second_if_it_were_the_only_reaction": {"r²SCAN+rVV10": [-17.0, -13.6, -11.3, -9.7], "rev-vdW-DF2": [-17.6, -14.1, -11.8, -10.0], "optB88-vdW": [-18.2, -14.6, -12.2, -10.4], "HSE06-D3(BJ)": [-21.9, -17.7, -14.7, -12.6], "spread": [4.9, 4.1, 3.4, 2.9]}}]}, "run_times": ["r²SCAN+rVV10 relaxation, with the learned potential PET-MAD choosing the steps, 11 runs (168 to 187 atoms): 59 to 498 s each on 16 vCPUs (AMD EPYC, Intel Xeon).", "r²SCAN+rVV10 single point, with a search for lower electronic states, 22 runs (168 to 187 atoms): 248 to 1,545 s each on 16 vCPUs (AMD EPYC, Intel Xeon).", "r²SCAN+rVV10 relaxation of a molecule in the DFT code, with the learned potential PET-MAD choosing the steps, 3 runs (3 to 19 atoms): 14 to 97 s each on 8 vCPUs (AMD EPYC, Intel Xeon).", "r²SCAN+rVV10 single point of a molecule in the DFT code, with a search for lower electronic states, 3 runs (3 to 19 atoms): 15 to 186 s each on 8 vCPUs (AMD EPYC, Intel Xeon).", "search for the step's paths with the learned potential PET-MAD and D3(BJ), 2 runs (187 atoms): 6,643 to 7,750 s each on 32 vCPUs (AMD EPYC, Intel Xeon).", "r²SCAN+rVV10 search for saddles and their ends in the DFT code, with the learned potential PET-MAD choosing the steps, 2 runs (187 atoms): 721 to 6,814 s each on 16 vCPUs (AMD EPYC).", "anneals by molecular dynamics, and relaxations with a learned potential, and not DFT, 2 runs (168 atoms): 32 to 59 s each on one shared H100.", "rev-vdW-DF2 single point of a molecule in the DFT code, with a search for lower electronic states, 3 runs (3 to 19 atoms): 9 to 87 s each on 8 vCPUs (AMD EPYC, Intel Xeon).", "optB88-vdW single point of a molecule in the DFT code, with a search for lower electronic states, 3 runs (3 to 19 atoms): 16 to 88 s each on 8 vCPUs (AMD EPYC, Intel Xeon).", "HSE06-D3(BJ) single point of a molecule in the DFT code, with a search for lower electronic states, 3 runs (3 to 19 atoms): 10 to 111 s each on 8 vCPUs (AMD EPYC, Intel Xeon).", "rev-vdW-DF2 single point, with a search for lower electronic states, 3 runs (168 to 184 atoms): 79 to 104 s each on 16 vCPUs (AMD EPYC).", "optB88-vdW single point, with a search for lower electronic states, 3 runs (168 to 184 atoms): 76 to 139 s each on 16 vCPUs (AMD EPYC, Intel Xeon).", "HSE06-D3(BJ) single point, with a search for lower electronic states, 3 runs (168 to 184 atoms): 805 to 2,282 s each on 16 vCPUs (AMD EPYC, Intel Xeon).", "rev-vdW-DF2 single points on 4 structures in the DFT code, with a search for lower electronic states (187 atoms): 1,052 s on 16 vCPUs (Intel Xeon).", "optB88-vdW single points on 4 structures in the DFT code, with a search for lower electronic states (187 atoms): 458 s on 16 vCPUs (Intel Xeon).", "HSE06-D3(BJ) single points on 4 structures in the DFT code, with a search for lower electronic states (187 atoms): 9,094 s on 16 vCPUs (Intel Xeon).", "rev-vdW-DF2 single points on 6 structures in the DFT code, with a search for lower electronic states (187 atoms): 840 s on 16 vCPUs (Intel Xeon).", "optB88-vdW single points on 6 structures in the DFT code, with a search for lower electronic states (187 atoms): 488 s on 16 vCPUs (AMD EPYC).", "HSE06-D3(BJ) single points on 6 structures in the DFT code, with a search for lower electronic states (187 atoms): 5,425 s on 16 vCPUs (AMD EPYC).", "r²SCAN+rVV10 force constants by finite differences in the DFT code, 13 runs (168 to 187 atoms): 206 to 3,816 s each on 16 vCPUs (AMD EPYC, Intel Xeon).", "r²SCAN+rVV10 force constants by finite differences in the DFT code, 2 runs (3 to 19 atoms): 57 to 949 s each on 8 vCPUs (AMD EPYC, Intel Xeon)."]}